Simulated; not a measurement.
{"formula": "La3Pt3Si7", "space_group": "Amm2", "property": "relaxed structure and formation energy", "method": {"name": "r²SCAN", "program": "dft", "known_error": "On alloys and other crystals with few anions or none in our tests, it missed measured formation enthalpies by 0.05 eV per atom and volumes by 1.5% on average. Its competing phases and elements may have used any of our builds. Put on one zero, their energies agreed within 0.13 meV per atom in nine of ten, but about one magnetic run in fifty ended in another state."}, "notes": ["A learned potential took the relaxation's first steps, and DFT finished it. No distortion of lower symmetry was looked for, except any that an order of spins or orbitals brings, so the crystal may be unstable against one.", "The values with spin–orbit coupling rest on a further run, with no atom moved. All the others leave it out.", "The hull is built from a list of measured and predicted phases of these elements, in the same method. Most of those were relaxed by a learned potential and then loosely by DFT, which in a few left the potential's cell as it was.", "In our tests the cohesive energies of 22 transition metals missed by 0.4 eV per atom on average, and a compound carries its elements' errors in proportion.", "The states at the Fermi level are averaged over about 0.1 eV.", "A label such as La1 counts that element's sites, in the structure's order.", "The formation energy is relative to double hcp La, fcc Pt and diamond Si.", "Our list of phases has no other structure of this formula, so none was compared."], "structure": {"cell": {"a": 4.361, "b": 4.282, "c": 26.655}, "sites": [["La", "2a", 0, 0, 0], ["La", "2a", 0, 0, 0.3693], ["La", "2b", 0.5, 0, 0.6843], ["Pt", "2a", 0, 0, 0.234], ["Pt", "2b", 0.5, 0, 0.5525], ["Pt", "2b", 0.5, 0, 0.8211], ["Si", "2a", 0, 0, 0.1437], ["Si", "2a", 0, 0, 0.5932], ["Si", "2a", 0, 0, 0.7781], ["Si", "2b", 0.5, 0, 0.0944], ["Si", "2b", 0.5, 0, 0.2768], ["Si", "2b", 0.5, 0, 0.4598], ["Si", "2b", 0.5, 0, 0.9128]], "relaxed_in": "r²SCAN", "before_relaxation": {"source": "a guess, made by putting other elements into another crystal's structure, and relaxing or resizing it with learned potentials", "space_group": "Amm2", "cell": {"a": 4.389, "b": 4.287, "c": 26.438}, "sites": [["La", "2a", 0, 0, 0], ["La", "2a", 0, 0, 0.3714], ["La", "2b", 0.5, 0, 0.6854], ["Pt", "2a", 0, 0, 0.2349], ["Pt", "2b", 0.5, 0, 0.5545], ["Pt", "2b", 0.5, 0, 0.8224], ["Si", "2a", 0, 0, 0.1441], ["Si", "2a", 0, 0, 0.5947], ["Si", "2a", 0, 0, 0.7795], ["Si", "2b", 0.5, 0, 0.0959], ["Si", "2b", 0.5, 0, 0.2781], ["Si", "2b", 0.5, 0, 0.4616], ["Si", "2b", 0.5, 0, 0.9139]]}}, "values": {"formation_energy_eV_per_atom": -1.014, "energy_above_hull_meV_per_atom": 3, "cohesive_energy_eV_per_atom": 5.75, "band_gap_eV": 0.0, "states_at_fermi_level_per_eV_per_atom": 0.35, "unenhanced_sommerfeld_coefficient_mJ_per_K2_per_mol_of_atoms": 0.83, "density_g_per_cm3": 8.0, "volume_Å3_per_atom": 19.15, "magnetic_order": "none", "formation_energy_with_spin_orbit_eV_per_atom": -1.012, "band_gap_with_spin_orbit_eV": 0.0, "states_at_fermi_level_with_spin_orbit_per_eV_per_atom": 0.34, "dimensions_of_bonding": 3, "is_polar": true, "nearest_neighbours_Å": {"Pt–Si": 2.41, "La–Si": 3.19}, "neighbours": {"La1 and La2": "10 Si at 3.19 to 3.33 Å and 4 Pt at 3.31 to 3.36 Å [more Si from 3.83 Å]", "La3": "12 Si at 3.21 to 3.32 Å and 5 Pt (4 at 3.33 and 1 at 3.51 Å)", "Pt1 and Pt3": "5 Si at 2.41 to 2.46 Å and 4 La at 3.31 to 3.33 Å", "Pt2": "5 Si (2 at 2.41, 2 at 2.44 and 1 at 2.47 Å) and 5 La (4 at 3.36 and 1 at 3.51 Å)", "Si1": "1 Pt at 2.41 Å, 4 Si (2 at 2.53 and 2 at 2.55 Å) and 4 La at 3.24 Å [1 more La at 3.83 Å]", "Si2 and Si4": "2 Pt at 2.41 to 2.44 Å, 2 Si at 2.53 to 2.55 Å and 4 La at 3.21 to 3.33 Å [4 more Si at 3.06 Å]", "Si3 and Si5": "4 Pt at 2.44 to 2.46 Å, 4 Si at 3.06 Å and 4 La at 3.24 to 3.32 Å", "Si6 and Si7": "1 Pt at 2.44 to 2.47 Å, 2 Si at 2.48 Å and 6 La at 3.19 to 3.27 Å"}, "shortest_distances_of_other_pairs_Å": {"Pt–Pt": 3.84}, "lowest_mixture_of_other_formulas": [{"formula": "LaPtSi2", "space_group": "Cmcm", "share_of_atoms": 0.615, "formation_energy_eV_per_atom": -1.101, "structure_is_from": "the Materials Project"}, {"formula": "LaPtSi3", "space_group": "I4mm", "share_of_atoms": 0.385, "formation_energy_eV_per_atom": -0.882, "structure_is_by_analogy": true}], "energy_above_that_mixture_meV_per_atom": 3}, "notes_on_the_results": {"notes": ["The relaxed crystal is itself among the listed phases, one built by analogy with a form of La₃Ni₃Si₇.", "No lower state came from starting with parallel or opposed spins."]}, "run_times": {"relaxation_and_ground_state": ["The learned potential PET-MAD, first guess at the structure, which DFT may not use (13 atoms): 14 s on 4 vCPUs (Intel Xeon).", "r²SCAN single point, 10 runs (13 atoms): from 15 s (140 k-points, light settings) to 37 s (140 k-points, spin-polarised, light settings) on 4 vCPUs (AMD EPYC), summing to 4.8 min.", "r²SCAN single point, 3 runs: from 17 s (13 atoms, 480 k-points) to 51 s (26 atoms, 100 k-points, spin-polarised, light settings) on 16 vCPUs (AMD EPYC), summing to 1.7 min.", "r²SCAN relaxation, 2 runs (13 atoms): 21 s (243 k-points, 5 steps) and 22 s (480 k-points, 4 steps) on 16 vCPUs (AMD EPYC).", "r²SCAN single point with band energies (13 atoms, 243 k-points, bands at 182 k-points): 20 s on 16 vCPUs (AMD EPYC).", "r²SCAN single point with density of states (13 atoms, 100 k-points, 800-point k-mesh for the density of states): 16 s on 16 vCPUs (AMD EPYC).", "r²SCAN+SOC single point with density of states (13 atoms, 100 k-points, 800-point k-mesh for the density of states): 57 s on 16 vCPUs (AMD EPYC).", "Together these used 83 vCPU-minutes."]}}